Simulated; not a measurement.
{"formula": "Rh5Pt", "space_group": "Amm2", "property": "orbital make-up of the electronic states", "method": {"name": "r²SCAN, with Löwdin's projections of the states", "program": "our DFT code", "known_error": "In our tests on 61 crystals, our DFT code and VASP agreed within 0.05 eV on a centre and 1 point on a share nine times in ten, but another choice of orbitals often changes a share by 10 to 60% of itself, and typically moves a centre by 0.1 eV, or by 0.3 for an early metal's d and 0.7 for a metal's p."}, "notes": ["Our DFT code projects the states on free atoms' orbitals, made orthogonal by Löwdin's method, and our own script averages over energy, so counts and shares are approximate.", "A shell's centre is the mean energy of the middle 80% of its filled states, over all its element's atoms, and its marks are the means around their 10% and 90% points. Its count includes its share of the bonds, so a formally empty shell has one too.", "Energies are from the Fermi level, and states are counted down to −12 eV. A shell may have gaps between its marks, so its centre is a mean and needn't be a level. Weight in a distant band can pull a mark far out, and the centre too.", "Densities of states are of both spins, and are converged to about 5%, except beside narrow peaks and in dips. Those at the Fermi level are averaged over about 0.1 eV, so beside a steep edge they take in its tail.", "The rest of the states lies in shells that aren't named, such as most elements' outer s, or in no orbital, as between the atoms. Most metals' empty p shells aren't projected on, so their neighbours' counts and shares take in part of that weight.", "These states are calculated without spin–orbit coupling, which would split Pt 5d.", "The remaining notes are on the crystal's structure and ground state.", "The magnetic orders were compared without spin–orbit coupling, which is strong on Rh, and can change which is lowest."], "caution": "The crystal's structure or ground state is in some doubt; see the notes after the results.", "values": {"filled_shells": {"Rh 4d": {"electrons_per_atom": 8.1, "centre_eV": -3.1, "lower_mark_eV": -5.6, "upper_mark_eV": -0.6}, "Pt 5d": {"electrons_per_atom": 8.8, "centre_eV": -3.99, "lower_mark_eV": -6.2, "upper_mark_eV": -1.0}}, "states_at_the_fermi_level_per_eV_per_atom": 1.7, "mean_states_per_eV_per_atom_in_ranges_from_the_fermi_level": {"−1.5 to 0 eV": 1.18, "−0.3 to 0 eV": 1.58, "0 to 0.3 eV": 1.82, "0 to 1.5 eV": 1.0}, "shares_at_the_fermi_level_percent": {"Rh 4d": 85, "Pt 5d": 11, "the rest": 3}, "states_at_the_fermi_level_per_eV_per_atom_of_its_element": {"Rh 4d": 1.74, "Pt 5d": 1.14}}, "structure": {"cell": {"a": 4.418, "b": 2.706, "c": 14.094}, "sites": [["Rh", "2a", 0, 0, 0], ["Rh", "2a", 0, 0, 0.3304], ["Rh", "2a", 0, 0, 0.665], ["Rh", "2b", 0.5, 0, 0.1113], ["Rh", "2b", 0.5, 0, 0.7734], ["Pt", "2b", 0.5, 0, 0.4419]], "relaxed_in": "r²SCAN", "starting_structure": "a calculated one from the Alexandria database"}, "ground_state": {"method": "r²SCAN", "program": "our DFT code", "energy_above_hull_meV_per_atom": 67, "magnetic_order": "ferromagnetic", "kind_of_order_is_decided_in_this_method": false}, "notes_on_the_results": {"notes": ["Within 1.5 eV of the Fermi level the density of states, per eV and atom and averaged over about 0.1 eV, is highest (1.87) at +0.25 eV. Within 1.5 eV of the Fermi level it is lowest (0.23) at +1.45 eV.", "The remaining notes are on the crystal's structure and ground state.", "The crystal lies 67 meV per atom above another structure of this formula, one from Alexandria in space group Cmmm.", "The magnetic order is undecided, since the lowest states are too close to rank with confidence. DFT often gives a metal weak moments that the real one lacks, so this one's may not be real."]}, "run_times": {"this_property": ["Our DFT code, r²SCAN single point with density of states, 2 runs (6 atoms, 9,375-point k-mesh for the density of states, spin-polarised): 3.0 min (1,352 k-points) and 7.8 min (4,800 k-points) on 16 vCPUs (Intel Xeon)."]}}